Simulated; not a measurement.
{"formula": "Sr3TiRuO7", "space_group": "I4mm", "property": "surface energy and work function", "of": {"face": "(0 0 1)", "terminations": ["O, with Sr at 0.18 Å beneath it as cut", "O, with Sr at 0.23 Å beneath it as cut"]}, "method": {"name": "r²SCAN on a slab", "program": "dft", "known_error": "In our r²SCAN tests on four faces of Fe and Ni, work functions were 0.25 to 1.0 eV too low, and Fe's mean surface energy matched measurement; other magnets' are untested."}, "notes": ["The slab was started in the crystal's magnetic order, and no other was tried at the face.", "The surface stress is rough: in our test on one face of a metal, it went from 0.8 to 1.9 N/m with the mesh and the thickness.", "The moments are sizes, for each element's outermost atoms, however deep those lie. Each is within a sphere whose radius is about 0.4 of its atom's shortest bond, so a change in that bond at the face changes the value by that alone.", "The cut breaks 13.1 Sr–O (2.44 to 2.48 Å) bonds per nm², for the two new faces together.", "The slab's two sides differ, so its energy and stress are their means, and any pair of numbers is in the order of the terminations.", "The slab is bare and stoichiometric. A learned potential (PET-OMat) chose its cut and starting positions, from which r²SCAN relaxed it, with its middle held. A reconstruction may have been missed, and no other thickness was tried.", "The remaining notes are on the crystal's structure and ground state.", "Without a U, r²SCAN can turn an insulating oxide or halide with moments into a metal.", "r²SCAN can give a metal moments that are too large, or that the real one lacks, and can choose the wrong order."], "caution": "The crystal's structure or ground state is in some doubt; see the notes after the results.", "values": {"mean_surface_energy_J_per_m2": 0.75, "work_function_eV": [2.25, 2.46], "mean_tensile_surface_stress_averaged_over_directions_N_per_m": 1.3, "outer_atoms_move_out_from_slab_middle_A": [{"O": -0.02}, {"O": -0.01}], "moment_within_spheres_of_topmost_atoms_μB": [{"Ru": 1.11}, {"Ru": 1.11}], "their_moment_within_spheres_in_the_crystal_μB": [{"Ru": 1.1}, {"Ru": 1.1}]}, "structure": {"cell": {"a": 3.906, "c": 20.438}, "sites": [["Sr", "2a", 0, 0, 0], ["Sr", "2a", 0, 0, 0.1831], ["Sr", "2a", 0, 0, 0.3695], ["Ti", "2a", 0, 0, 0.5864], ["Ru", "2a", 0, 0, 0.7816], ["O", "2a", 0, 0, 0.491], ["O", "2a", 0, 0, 0.6829], ["O", "2a", 0, 0, 0.8806], ["O", "4b", 0, 0.5, 0.0878], ["O", "4b", 0, 0.5, 0.2806]], "relaxed_in": "r²SCAN", "starting_structure": "a calculated one from the Materials Project", "slab": {"atoms": 12, "thickness_A": 10.2, "surface_cell": {"a": 3.91, "b": 3.91, "gamma": 90.0}}}, "ground_state": {"method": "r²SCAN", "program": "dft", "energy_above_hull_meV_per_atom": 6, "magnetic_order": "ferromagnetic", "kind_of_order_is_decided_in_this_method": false}, "notes_on_the_results": {"notes": ["The remaining notes are on the crystal's structure and ground state.", "The magnetic order is undecided, since the lowest states are too close to rank with confidence.", "The Ru ions lie on a symmetry axis and, by a rough count from the net moment, may have their d level partly filled, and no run started from a Jahn–Teller distortion that alternates from ion to ion. So r²SCAN could have missed a gap that needs such a distortion, or an order of the orbitals or charges.", "The ground state leaves out spin–orbit coupling, which is strong on Ru, and can change or remove the moments, and with them the order and any gap."]}, "run_times": {"this_property": ["The learned potential PET-OMat, first guess at the structure, which DFT may not use (12 atoms): 7 s on 4 vCPUs (AMD EPYC).", "The learned potential PET-OMat, screening and relaxations of candidate slabs, 4 runs: from 1.9 min (at most 168 atoms, 1 face) to 4.9 min (at most 96 atoms, 13 faces) on 16 vCPUs (AMD EPYC), summing to 11 min.", "r²SCAN relaxation in a fixed cell, 6 runs (spin-polarised, cell with vacuum): from 30 s (12 atoms, 100 k-points, 5 steps) to 18 min (48 atoms, 40 k-points, 7 steps) on 16 vCPUs, summing to 44 min.", "r²SCAN single point, 10 runs (spin-polarised): from 28 s (12 atoms, 196 k-points, cell with vacuum) to 13 min (48 atoms, 70 k-points, cell with vacuum) on 16 vCPUs, summing to 59 min.", "Together these used 30 vCPU-hours.", "These runs were for 6 cuts of its faces together."]}}